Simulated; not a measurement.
{"fragment": "NH2", "formula": "H2N", "face": "C54-TiSi₂(131)", "about": "Part of a network of reactions for the thermal atomic layer deposition of TiSi2 on itself. The slab was cut from the crystal at rev-vdW-DF2's lattice (a = 4.805, b = 8.267, c = 8.541 Å), and is 7.5 Å thick, with its lowest 50% of atoms held and Si and Ti outermost. In rev-vdW-DF2 its surface energy is 10% above that of the lowest face that was tried, (111), at chemical potentials midway between those of the film's equilibria with its two neighbouring solids. In rev-vdW-DF2's tests of this slab with Cl, CO and an adatom, a finer k-mesh than the energies' moved an energy of adsorption by up to 0.01 eV (0.8%), a wider cell (where the site was the same) by 0.008 eV (0.5%), and more held layers by 0.01 eV (0.7%), where the percentages are of those energies' mean size. By rev-vdW-DF2's static energies this ending would take up more Si even at the film's Si-poor limit, so a lone fragment here binds to a face that would probably be partly covered. The film is taken to be this form of the crystal, though it may grow in another, or be amorphous.", "method": "Plane-wave PAW DFT. rev-vdW-DF2 made the structures and vibrations, from starts that learned potentials proposed, and r²SCAN+rVV10, optB88-vdW and RPBE are single points on those structures. optB88-vdW is close kin to rev-vdW-DF2, so their agreement shows little, and RPBE has no dispersion, so it binds large fragments too weakly. A star marks what is adsorbed. Each fragment is alone in its cell on a clean face, where a film that grows is crowded and rough. Energies are electronic, with no zero-point energy unless they say so. The slab is Ti24Si48, with its lowest 36 atoms held, in a cell of 1.11 nm² by 22.5 Å, with a dipole correction. Its k-mesh is 2×2 shifted for structures and 3×3 shifted for energies, which are extrapolated from a Gaussian smearing of 0.2 eV. Each energy had a search for lower electronic states. rev-vdW-DF2's also tested for a magnet, and the other methods have spin only where it found one. Free molecules and solids were relaxed in rev-vdW-DF2 too, in cells and meshes of their own, and each method has one cutoff for them and the slab. Atoms count as bonded within 1.22 times the sum of their covalent radii plus 0.1 Å, and hollows of different stacking aren't told apart. Wavenumbers are with the slab held still, so by the reduced mass the stretch of a bond to one of its atoms is too low, by up to about half where that atom is much the lighter.", "search": "The learned potential PET-MAD relaxed 32 starts, which were made by docking it at random sites. It then tried 16 changes to the lowest. Another learned potential relaxed 96 more starts. DFT relaxed 5 of the proposed structures.", "known_errors": ["Against 9 binding energies of H, O and small molecules on Ru, Rh and Ir, derived from measurements, the mean absolute error was 0.33 eV (29% of the mean size) in rev-vdW-DF2, 0.49 (43%) in r²SCAN+rVV10, 0.33 (29%) in optB88-vdW and 0.29 (25%) in RPBE. In rev-vdW-DF2, all of them were too strong. RPBE's error is mostly that of NH₃ and two alkanes, which it binds too weakly or not at all. In rev-vdW-DF2, 7 differences between them of over 0.2 eV (0.61 on average) were 25% off, and 100% had the right sign. So rev-vdW-DF2 missed our pass mark (0.2 eV and 25%, with differences under 50% off and 85% right in sign). Trends between faces are barely tested. No measured case had a halogen, a precursor or a large ligand, or was on Mo or a compound.", "A random 75 early fragments were searched again, about three times as hard and from another seed. In rev-vdW-DF2 that found a state over 0.1 eV lower (3% of a mean formation energy) in 6 of them, by at most 0.8 eV. The larger ones among them had had about 50 to 65 starts on PET-MAD, where later ones have 112."], "formation_energy_eV": {"reaction": "NH3(g) → NH2* + 0.5 H2(g)", "rev-vdW-DF2": -1.11, "r²SCAN+rVV10": -1.17, "optB88-vdW": -1.15, "RPBE": -0.63, "range": "0.54 eV, 53% of their mean size (0.06 eV without RPBE)", "signs": "agree"}, "in_rev-vdW-DF2": {"bonded": "N to 1 Si and 1 Ti", "bonds_to_the_slab_Å": {"N1–Si(s)": [1.87], "N1–Ti(s)": [2.2]}, "own_bonds_Å": {"N1–H2": 1.02, "N1–H3": 1.03}, "bader_charge_e": -0.72, "bader_charges_e": {"N1": -1.46, "H2": 0.37, "H3": 0.37}, "work_function_eV": {"clean": 4.38, "with_it": 4.01}, "d_band_centre_of_the_bonded_atoms_when_clean_eV": 0.95, "largest_move_of_a_slab_atom_Å": 0.14, "wavenumbers_cm-1": "195 283 472 564 764 826 1483 3316 3415", "poses_and_their_eV_above_it_on_the_structures_mesh": [["N to 1 Si and 1 Ti", 0.0], ["N to 2 Ti", 0.13], ["N to 1 Ti", 0.2], ["N to 1 Si and 1 Ti", 0.28], ["N to 1 Si and 1 Ti", 0.38]], "structure_Å": "N1 0.00 0.00 1.47; H2 -0.45 -0.80 1.92; H3 0.22 0.71 2.17; Si(s) -1.01 0.73 0.07; Ti(s) 1.58 -0.40 -0.02"}, "run_times": ["a search for a fragment's poses with the learned potential PET-MAD (75 atoms): 142 s on 16 vCPUs (Intel Xeon).", "relaxations with a learned potential, and not DFT (75 atoms): 10 s on one shared H100.", "rev-vdW-DF2 relaxation of a slab, 6 runs (72 to 75 atoms): 31 to 136 s each on 16 vCPUs (AMD EPYC, Intel Xeon).", "rev-vdW-DF2 single point on a slab, with a search for lower electronic states, 3 runs (72 to 75 atoms): 17 to 180 s each on 16 vCPUs (AMD EPYC, Intel Xeon).", "r²SCAN+rVV10 single point on a slab, with a search for lower electronic states, 2 runs (72 to 75 atoms): 97 to 101 s each on 16 vCPUs (AMD EPYC).", "optB88-vdW single point on a slab, with a search for lower electronic states, 2 runs (72 to 75 atoms): 30 to 41 s each on 16 vCPUs (AMD EPYC).", "RPBE single point on a slab, with a search for lower electronic states, 2 runs (72 to 75 atoms): 21 to 38 s each on 16 vCPUs (AMD EPYC, Intel Xeon).", "rev-vdW-DF2 force constants of an adsorbate by finite differences in the DFT code (75 atoms): 232 s on 16 vCPUs (Intel Xeon)."]}